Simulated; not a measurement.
{"formula": "Sr2TiF7", "space_group": "P2_1/c", "property": "magnetic ground state among collinear orders", "method": {"name": "r²SCAN+U (U = 1.4 eV on Ti)", "program": "dft", "known_error": "On oxides and halides with a U in our tests, it told rightly whether a magnet has a net moment or is an antiferromagnet in 158 of 184, missed measured ordered moments by 0.3 μB on average, and gave an order to 10 of 11 that really have none. Its competing phases and elements may have used any of our builds. Put on one zero, their energies agreed within 0.13 meV per atom in nine of ten, but about one magnetic run in fifty ended in another state."}, "notes": ["The moments are spins alone, and a site's is that within a sphere whose radius is about 0.4 of its atom's shortest bond.", "This is the lowest state found from 14 collinear starts.", "In our tests on five chlorides and bromides, the gap in r²SCAN with a U was up to 1.5 eV too narrow. We have tested no fluoride, whose gap may be several eV too narrow.", "A U can give moments to a compound with one d electron that really has none, as it does the metal SrVO₃, and VO₂, whose ions really pair."], "caution": "Some of these results are doubtful; see the notes after them.", "structure": {"cell": {"a": 5.4, "b": 12.13, "c": 8.18, "beta": 90.2}, "sites": [["Sr", "4e", 0.235, 0.0613, 0.3233], ["Sr", "4e", 0.2362, 0.721, 0.4464], ["Ti", "4e", 0.2818, 0.1245, 0.7865], ["F", "4e", 0.016, 0.2462, 0.305], ["F", "4e", 0.0171, 0.1042, 0.5932], ["F", "4e", 0.2026, 0.138, 0.023], ["F", "4e", 0.2098, 0.5372, 0.2815], ["F", "4e", 0.3863, 0.573, 0.6247], ["F", "4e", 0.4843, 0.2326, 0.2977], ["F", "4e", 0.4863, 0.1044, 0.5787]], "relaxed_in": "r²SCAN+U (U = 1.4 eV on Ti)", "starting_structure": "a guess, made by putting other elements into another crystal's structure, and relaxing or resizing it with learned potentials"}, "values": {"magnetic_order": "ferromagnetic", "kind_of_order_is_decided_in_this_method": false, "net_moment_μB_per_formula_unit": 1.0, "magnetisation_T": 0.087, "site_moments_μB": {"Ti": 0.73}}, "ground_state": {"method": "r²SCAN+U", "program": "dft", "energy_above_hull_meV_per_atom": 0}, "notes_on_the_results": {"notes": ["The lowest orders that were compared lie within 1 meV per magnetic atom of each other, so in this method the crystal would order only below about 10 K, if at all, unless other pairs of spins couple more strongly.", "The magnetic order is undecided, since the lowest states are too close to rank with confidence. One of them has a net moment of 0.5 μB per formula unit, and the values are for another.", "The electrons with a U may settle in several states, and this is the lowest that a search found in this cell."]}}